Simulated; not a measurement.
{"formula": "In2Se3", "space_group": "P6_1", "property": "Raman spectrum", "method": {"name": "harmonic modes at Γ, from force constants by displacements in r²SCAN+rVV10, and Born charges and Raman tensors by perturbation theory in r²SCAN, with Placzek's formula for a powder's areas at 532 nm and 300 K, off resonance", "program": "The DFT code, with our own scripts for the modes, their symmetries and their areas", "known_error": "In our tests on 40 insulators, half of 110 measured Raman lines were met within 1.4%, and nine in ten within 7%; the line of largest area was the one that is measured strongest in 8 of 10 crystals (whose spectra we took from memory), and no efficiency was set against a measured one."}, "notes": ["Strongest means of largest area. Widths aren't calculated, and a narrow line may stand taller.", "Only a few kinds of bond are examined in naming a mode's motion, so it may also stretch others.", "The remaining notes are on the crystal's structure and ground state.", "The gap in r²SCAN+rVV10 is typically 20 to 30% too narrow, by our tests."], "caution": "Some of these results are doubtful; see the notes after them.", "structure": {"cell": {"a": 7.192, "c": 19.346}, "sites": [["In", "6a", 0.0096, 0.3109, 0], ["In", "6a", 0.0167, 0.6717, 0.1389], ["Se", "6a", 0.0305, 0.6643, 0.3514], ["Se", "6a", 0.0418, 0.6946, 0.0029], ["Se", "6a", 0.0748, 0.346, 0.1462]], "relaxed_in": "r²SCAN+rVV10", "starting_structure": "a measured one from the Crystallography Open Database"}, "values": {"lines_allowed_by_symmetry": 43, "strongest_line_cm-1": 147, "strongest_line_percent_of_area": 46, "strongest_line_efficiency_1e-9_per_cm_per_sr": 4800, "total_efficiency_1e-9_per_cm_per_sr": 10000, "lines": [{"frequency_cm-1": 23, "symmetry": "A", "area_percent_of_strongest": null, "kinetic_energy_and_motion": "Se 54%, In 46%"}, {"frequency_cm-1": 26, "symmetry": "E2", "area_percent_of_strongest": null, "kinetic_energy_and_motion": "In 53%, Se 47%"}, {"frequency_cm-1": 28, "symmetry": "A", "area_percent_of_strongest": null, "kinetic_energy_and_motion": "Se 52%, In 48%"}, {"frequency_cm-1": 36, "symmetry": "E1", "area_percent_of_strongest": null, "kinetic_energy_and_motion": "In 50%, Se 50%"}, {"frequency_cm-1": 44, "symmetry": "E2", "area_percent_of_strongest": null, "kinetic_energy_and_motion": "In 64%, Se 36%"}, {"frequency_cm-1": 47, "symmetry": "E1", "area_percent_of_strongest": null, "kinetic_energy_and_motion": "In 56%, Se 44%"}, {"frequency_cm-1": 54, "symmetry": "A", "area_percent_of_strongest": 20, "kinetic_energy_and_motion": "In 71%, Se 29%"}, {"frequency_cm-1": 63, "symmetry": "E2", "area_percent_of_strongest": 2, "kinetic_energy_and_motion": "In 62%, Se 38%"}, {"frequency_cm-1": 66, "symmetry": "E1", "area_percent_of_strongest": 1, "kinetic_energy_and_motion": "In 70%, Se 30%"}, {"frequency_cm-1": 67, "symmetry": "A", "area_percent_of_strongest": 2, "kinetic_energy_and_motion": "In 53%, Se 47%"}, {"frequency_cm-1": 73, "symmetry": "E2", "area_percent_of_strongest": 5, "kinetic_energy_and_motion": "In 57%, Se 43%"}, {"frequency_cm-1": 78, "symmetry": "E1", "area_percent_of_strongest": "<1", "kinetic_energy_and_motion": "In 51%, Se 49%"}, {"frequency_cm-1": 81, "symmetry": "E2", "area_percent_of_strongest": 10, "kinetic_energy_and_motion": "In 57%, Se 43%"}, {"frequency_cm-1": 83, "symmetry": "A", "area_percent_of_strongest": 7, "kinetic_energy_and_motion": "Se 77%, In 23%; stretches In–Se"}, {"frequency_cm-1": 92, "symmetry": "E1", "area_percent_of_strongest": 1, "kinetic_energy_and_motion": "Se 55%, In 45%"}, {"frequency_cm-1": 95, "symmetry": "E2", "area_percent_of_strongest": 4, "kinetic_energy_and_motion": "In 51%, Se 49%"}, {"frequency_cm-1": 98, "symmetry": "A", "area_percent_of_strongest": "<1", "kinetic_energy_and_motion": "Se 73%, In 27%"}, {"frequency_cm-1": 106, "symmetry": "E1", "area_percent_of_strongest": 1, "kinetic_energy_and_motion": "Se 77%, In 23%"}, {"frequency_cm-1": 108, "symmetry": "A", "area_percent_of_strongest": 4, "kinetic_energy_and_motion": "In 63%, Se 37%"}, {"frequency_cm-1": 117, "symmetry": "E2", "area_percent_of_strongest": "<1", "kinetic_energy_and_motion": "Se 77%, In 23%"}, {"frequency_cm-1": 128, "symmetry": "E2", "area_percent_of_strongest": "<1", "kinetic_energy_and_motion": "Se 86%; stretches In–Se"}, {"frequency_cm-1": 130, "symmetry": "E1", "area_percent_of_strongest": 3, "kinetic_energy_and_motion": "Se 67%, In 33%; stretches In–Se"}, {"frequency_cm-1": 147, "symmetry": "A", "area_percent_of_strongest": 100, "kinetic_energy_and_motion": "Se 95%"}, {"frequency_cm-1": 149, "symmetry": "E1", "area_percent_of_strongest": 21, "kinetic_energy_and_motion": "Se 94%"}, {"frequency_cm-1": 151, "symmetry": "E2", "area_percent_of_strongest": "<1", "kinetic_energy_and_motion": "Se 96%"}, {"frequency_cm-1": 177, "symmetry": "E2", "area_percent_of_strongest": "<1", "kinetic_energy_and_motion": "Se 81%, In 19%; stretches In–Se"}, {"frequency_cm-1": 178, "symmetry": "E1", "area_percent_of_strongest": 3, "kinetic_energy_and_motion": "Se 87%; stretches In–Se"}, {"frequency_cm-1": 178, "symmetry": "A", "area_percent_of_strongest": 9, "kinetic_energy_and_motion": "Se 82%, In 18%; stretches In–Se"}, {"frequency_cm-1": 186, "symmetry": "A", "area_percent_of_strongest": 1, "kinetic_energy_and_motion": "Se 79%, In 21%; stretches In–Se"}, {"frequency_cm-1": 196, "symmetry": "E2", "area_percent_of_strongest": "<1", "kinetic_energy_and_motion": "Se 61%, In 39%; stretches In–Se"}, {"frequency_cm-1": 196, "symmetry": "E1", "area_percent_of_strongest": "<1", "kinetic_energy_and_motion": "Se 56%, In 44%; stretches In–Se"}, {"frequency_cm-1": 199, "symmetry": "A", "area_percent_of_strongest": "<1", "kinetic_energy_and_motion": "Se 52%, In 48%; stretches In–Se"}, {"frequency_cm-1": 200, "symmetry": "E2", "area_percent_of_strongest": 4, "kinetic_energy_and_motion": "Se 66%, In 34%; stretches In–Se"}, {"frequency_cm-1": 202, "symmetry": "E1", "area_percent_of_strongest": "<1", "kinetic_energy_and_motion": "Se 62%, In 38%; stretches In–Se"}, {"frequency_cm-1": 206, "symmetry": "E2", "area_percent_of_strongest": "<1", "kinetic_energy_and_motion": "Se 57%, In 43%; stretches In–Se"}, {"frequency_cm-1": 207, "symmetry": "A", "area_percent_of_strongest": "<1", "kinetic_energy_and_motion": "In 50%, Se 50%; stretches In–Se"}, {"frequency_cm-1": 209, "symmetry": "E1", "area_percent_of_strongest": "<1", "kinetic_energy_and_motion": "Se 58%, In 42%; stretches In–Se"}, {"frequency_cm-1": 214, "symmetry": "A", "area_percent_of_strongest": "<1", "kinetic_energy_and_motion": "Se 63%, In 37%; stretches In–Se"}, {"frequency_cm-1": 215, "symmetry": "E1", "area_percent_of_strongest": "<1", "kinetic_energy_and_motion": "Se 64%, In 36%; stretches In–Se"}, {"frequency_cm-1": 216, "symmetry": "E2", "area_percent_of_strongest": 3, "kinetic_energy_and_motion": "Se 61%, In 39%; stretches In–Se"}, {"frequency_cm-1": 227, "symmetry": "A", "area_percent_of_strongest": 2, "kinetic_energy_and_motion": "Se 61%, In 39%; stretches In–Se"}, {"frequency_cm-1": 227, "symmetry": "E2", "area_percent_of_strongest": 8, "kinetic_energy_and_motion": "Se 61%, In 39%; stretches In–Se"}, {"frequency_cm-1": 229, "symmetry": "E1", "area_percent_of_strongest": "<1", "kinetic_energy_and_motion": "Se 58%, In 42%; stretches In–Se"}], "optical_modes_by_where_symmetry_allows_them": {"Raman": "15E2", "Raman and infrared": "14A + 14E1", "neither Raman nor infrared": "15B"}, "mean_electronic_permittivity": 6.81}, "measured": ["Measured on In2Se3 (phase not stated): electronic permittivity 9.53."], "ground_state": {"method": "r²SCAN+rVV10", "program": "dft", "energy_above_hull_meV_per_atom": 0, "magnetic_order": "none"}, "notes_on_the_results": {"notes": ["Its lines under 50 cm⁻¹ aren't counted among the strongest, in the shares or in the efficiencies. They lie close to the laser's own line, and their areas go nearly as the inverse square of an unsure frequency. As calculated, and in percent of the strongest line above 50 cm⁻¹, those areas are 5 at 23, 9 at 26, 7 at 28, under 1 at 36, 5 at 44 and 2 at 47 cm⁻¹.", "A spectrum might not resolve the strongest and the line at 148.7 cm⁻¹. As one line, they would have an efficiency of 5767 × 10⁻⁹ per cm and steradian, but only vibrations that symmetry makes equal count as one line here.", "In the vibration at 147 cm⁻¹, with the largest move of an atom taken as 0.1 Å, the first-order changes of length include −0.02 to +0.08 Å for In–Se (2.57 to 2.90 Å long, and changing most at 2.65).", "For the three strongest lines above 50 cm⁻¹, the sites with at least 15% of the kinetic energy are: Se2 (35%), Se3 (31%) and Se1 (29%) in the A line at 147 cm⁻¹; Se3 (33%), Se2 (31%) and Se1 (30%) in the E1 line at 149 cm⁻¹; In2 (37%) and In1 (34%) in the A line at 54 cm⁻¹. An element's sites are numbered in the structure's order.", "With a least direct gap of only 1.50 eV in r²SCAN+rVV10, the Raman strengths are rough, and in our test a gap of 1.2 eV gave ZnO the wrong strongest line. They grow fast as a gap narrows, so any error in the gap shows in them, and a laser of 2.33 eV that is near the real gap, or above it, gives other strengths, by resonance.", "Polar modes are given at their transverse frequencies, with only the Raman area that is scattered within about 15 cm⁻¹ of those. Their longitudinal and oblique waves scatter at other frequencies, up to 241 cm⁻¹, and are left out of the lines, the total and the shares.", "A separate calculation of its harmonic spectrum, by frozen waves, found no imaginary mode at its own wavevectors."]}, "run_times": {"this_property": ["r²SCAN+rVV10 finite-difference Γ-point phonons with their ground state (30 atoms, 32 k-points): 9.2 min on 16 vCPUs (AMD EPYC).", "r²SCAN DFPT permittivity and Born charges with their ground state (30 atoms, 32 k-points, further k-points of its own for the field's response): 3.5 min on 16 vCPUs (AMD EPYC).", "r²SCAN DFPT Raman tensors and χ⁽²⁾ with their ground state (30 atoms, 32 k-points, 108-point k-mesh for the density and further k-points of its own for the field's response): 13 min on 16 vCPUs (AMD EPYC).", "Together these used 6.9 vCPU-hours."]}}